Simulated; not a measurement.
{"formula": "Ir2Ga5", "space_group": "C2/c", "property": "relaxed structure and formation energy", "method": {"name": "r²SCAN", "program": "our DFT code", "known_error": "On alloys and other crystals with few anions or none in our tests, it missed measured formation enthalpies by 0.05 eV per atom and volumes by 1.5% on average. Its competing phases and elements may have used any of our builds. Put on one zero, their energies agreed within 0.13 meV per atom in nine of ten, but about one magnetic run in fifty ended in another state."}, "notes": ["A learned potential took the relaxation's first steps, and DFT finished it. No distortion of lower symmetry was looked for, except any that an order of spins or orbitals brings, so the crystal may be unstable against one.", "The values with spin–orbit coupling rest on a further run, with no atom moved. All the others leave it out. In our tests on six compounds, our DFT code and VASP differed by 0.01 eV per atom on average in the coupling's effect on the formation energy.", "The hull is built from a list of measured and predicted phases of these elements, in the same method. Most of those were relaxed by a learned potential and then loosely by DFT, which in a few left the potential's cell as it was.", "In our tests the cohesive energies of 22 transition metals missed by 0.4 eV per atom on average, and a compound carries its elements' errors in proportion.", "The states at the Fermi level are averaged over about 0.1 eV.", "A label such as Ga1 counts that element's sites, in the structure's order.", "The formation energy is relative to fcc Ir and α-Ga.", "Our list of phases has no other structure of this formula, so none was compared."], "structure": {"cell": {"a": 13.123, "b": 4.775, "c": 7.463, "beta": 104.12}, "sites": [["Ir", "8f", 0.1089, 0.1519, 0.071], ["Ga", "4e", 0, 0.8465, 0.25], ["Ga", "8f", 0.0787, 0.3484, 0.4208], ["Ga", "8f", 0.2255, 0.0817, 0.842]], "relaxed_in": "r²SCAN", "before_relaxation": {"source": "a calculated one from the Alexandria database", "space_group": "C2/c", "cell": {"a": 13.254, "b": 4.826, "c": 7.519, "beta": 103.77}, "sites": [["Ir", "8f", 0.1087, 0.1521, 0.0715], ["Ga", "4e", 0, 0.8423, 0.25], ["Ga", "8f", 0.0802, 0.3484, 0.4199], ["Ga", "8f", 0.2257, 0.0819, 0.8413]]}}, "values": {"formation_energy_eV_per_atom": -0.433, "energy_above_hull_meV_per_atom": 23, "cohesive_energy_eV_per_atom": 4.5, "band_gap_eV": 0.0, "states_at_fermi_level_per_eV_per_atom": 0.15, "unenhanced_sommerfeld_coefficient_mJ_per_K2_per_mol_of_atoms": 0.36, "density_g_per_cm3": 10.74, "volume_Å3_per_atom": 16.2, "magnetic_order": "none", "formation_energy_with_spin_orbit_eV_per_atom": -0.418, "band_gap_with_spin_orbit_eV": 0.0, "states_at_fermi_level_with_spin_orbit_per_eV_per_atom": 0.16, "dimensions_of_bonding": 3, "is_polar": false, "nearest_neighbours_Å": {"Ir–Ga": 2.46}, "neighbours": {"Ir": "9 Ga at 2.46 to 2.89 Å", "Ga1": "4 Ir (2 at 2.47 and 2 at 2.62 Å) and 8 Ga at 2.78 to 3.03 Å", "Ga2": "4 Ir (2 at 2.63, 1 at 2.65 and 1 at 2.89 Å) and 7 Ga at 2.78 to 3.03 Å", "Ga3": "3 Ir (1 at 2.46, 1 at 2.48 and 1 at 2.58 Å) and 6 Ga at 2.80 to 2.97 Å"}, "shortest_distances_of_other_pairs_Å": {"Ir–Ir": 3.15}, "lowest_mixture_of_other_formulas": [{"formula": "Ir4Ga9", "space_group": "I4_1/acd", "share_of_atoms": 0.825, "formation_energy_eV_per_atom": -0.486, "structure_is_by_analogy": true}, {"formula": "Ir2Ga9", "space_group": "Pc", "share_of_atoms": 0.175, "formation_energy_eV_per_atom": -0.312, "structure_is_from": "the Materials Project"}], "energy_above_that_mixture_meV_per_atom": 23}, "notes_on_the_results": {"notes": ["The relaxed crystal is itself among the listed phases, one from Alexandria.", "No moments survive from a start with parallel spins.", "Its electrons could fill whole bands, but these overlap the next by at least 0.80 eV."]}, "run_times": {"relaxation_and_ground_state": ["The learned potential PET-MAD, first guess at the structure, which DFT may not use (14 atoms): 16 s on 4 vCPUs (AMD EPYC).", "Our DFT code, r²SCAN single point, 2 runs (14 atoms): 15 s (36 k-points, spin-polarised) and 16 s (160 k-points, light settings) on 4 vCPUs (AMD EPYC).", "Our DFT code, r²SCAN single point, 2 runs (14 atoms): 12 s (160 k-points, spin-polarised, light settings) and 15 s (432 k-points) on 16 vCPUs (AMD EPYC).", "Our DFT code, r²SCAN relaxation (14 atoms, 192 k-points, 7 steps): 19 s on 16 vCPUs (AMD EPYC).", "Our DFT code, r²SCAN single point with band energies (14 atoms, 192 k-points, bands at 282 k-points): 26 s on 16 vCPUs (AMD EPYC).", "Our DFT code, r²SCAN single point with density of states (14 atoms, 100 k-points, 800-point k-mesh for the density of states): 16 s on 16 vCPUs (AMD EPYC).", "Our DFT code, r²SCAN+SOC single point with density of states (14 atoms, 100 k-points, 800-point k-mesh for the density of states): 68 s on 16 vCPUs (AMD EPYC).", "Together these used 45 vCPU-minutes."]}}